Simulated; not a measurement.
{"formula": "(NH4)2Cd3(SO4)3(OH)2·2H2O", "space_group": "Cmc2_1", "property": "spin–orbit splittings at the band edges", "method": {"name": "r²SCAN with spin–orbit coupling", "program": "dft", "known_error": "In our tests on 11 semiconductors with no atom heavier than tellurium, r²SCAN's split-off energies were typically 5% under the measured ones (in Carrier and Wei, arXiv:cond-mat/0403409), while its gaps are usually too narrow, and its spin splittings have had only one test against measurement (Sakano et al., arXiv:1205.3005)."}, "notes": ["The bands, and so the gap, were made self-consistent with spin–orbit coupling, with no atom moved.", "Coordinates of k are in the reciprocal axes of the conventional cell.", "The remaining notes are on the crystal's structure and ground state.", "The gap in r²SCAN+rVV10 is typically 20 to 30% too narrow, by our tests."], "values": {"r²SCAN_gap_without_the_coupling_eV": 4.22, "r²SCAN_gap_with_the_coupling_eV": 4.22, "valence_top_at": "near k = (1, 0, 0.42)", "conduction_bottom_at": "Γ", "valence_spin_splitting_meV": 0, "conduction_spin_splitting_meV": 0, "conduction_spin_splitting_coefficient_α_eV_Å": "under 0.05"}, "structure": {"cell": {"a": 18.708, "b": 7.858, "c": 9.939}, "sites": [["N", "8b", 0.1977, 0.0368, 0.0019], ["H", "4a", 0, 0.1804, 0.482], ["H", "4a", 0, 0.4725, 0.2309], ["H", "8b", 0.0942, 0.1707, 0.28], ["H", "8b", 0.1583, 0.0345, 0.4567], ["H", "8b", 0.1732, 0.2429, 0.2837], ["H", "8b", 0.1811, 0.1591, 1.0172], ["H", "8b", 0.2142, 0.0195, 0.5899], ["H", "8b", 0.2407, 0.0341, 0.9376], ["Cd", "4a", 0, 0.1889, 0.744], ["Cd", "8b", 0.089, 0.4535, 0.4508], ["S", "4a", 0, 0.1919, 0.0744], ["S", "8b", 0.1779, 0.2932, 0.7365], ["O", "4a", 0, 0.0684, 0.9619], ["O", "4a", 0, 0.0999, 0.2061], ["O", "4a", 0, 0.2866, 0.532], ["O", "4a", 0, 0.46, 0.8122], ["O", "8b", 0.065, 0.2988, 0.0704], ["O", "8b", 0.1222, 0.1594, 0.7446], ["O", "8b", 0.131, 0.2153, 0.3397], ["O", "8b", 0.1625, 0.4147, 0.6274], ["O", "8b", 0.1819, 0.3868, 0.8673], ["O", "8b", 0.2473, 0.2081, 0.7117]], "relaxed_in": "r²SCAN+rVV10", "starting_structure": "a calculated one from the Materials Project"}, "ground_state": {"method": "r²SCAN+rVV10", "program": "dft", "energy_above_hull_meV_per_atom": 1, "magnetic_order": "none"}, "notes_on_the_results": {"notes": ["Without the coupling, neither edge is a threefold level that lies clear of the other bands, so no split-off energy is given.", "Spins at the valence edge: the band's two branches lie within 1 meV of each other. The edge lies 0.053 Å⁻¹ from the zone-boundary point k = (1, 0, 0.5), where time reversal makes them meet, and 4.8 meV higher than the band there. That is more than the splitting, so the edge has been moved by something else, and no linear coefficient describes it.", "Spins at the conduction edge: the band's two branches lie within 1 meV of each other. Near Γ they have no splitting that is linear in k, or one with a coefficient under 0.05 eV Å."]}, "run_times": {"this_property": ["r²SCAN single point, 2 runs (76 atoms): 18 s (3×3×3 k-mesh) and 27 s (48 k-points) on 16 vCPUs (AMD EPYC).", "r²SCAN single point with band energies, 3 runs (76 atoms, 3×3×3 k-mesh): from 20 s (bands at 8 k-points) to 39 s (bands at 34 k-points) on 16 vCPUs (AMD EPYC), summing to 86 s.", "r²SCAN+SOC single point with band energies (76 atoms, 3×3×3 k-mesh, with a search for the band edges over many further k-points): 5.0 min on 16 vCPUs (AMD EPYC).", "Together these used 1.9 vCPU-hours."]}}